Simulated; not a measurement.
{"formula": "BiCu2S3", "space_group": "Fdd2", "property": "Bader charges", "method": {"name": "r²SCAN, with Bader's analysis of the density", "program": "our DFT code", "known_error": "In our tests on over 100 crystals, our DFT code's and VASP's mean charges of an element differed by 0.01 e in the median, and by about 0.3 e at most, in perchlorates, where our DFT code's match a calculation with all the electrons."}, "notes": ["A Bader charge is not an oxidation state: in a salt it's usually smaller, and in an alloy it also counts how the atoms share the space.", "Our own script averages the atoms' charges, and gives any maximum of the density on a bond between two like atoms of a non-metal or metalloid to those atoms.", "Electrons between the atoms, as in an electride, count as an atom's unless the density has a maximum there.", "The values leave out spin–orbit coupling."], "structure": {"cell": {"a": 7.439, "b": 25.914, "c": 10.384}, "sites": [["Bi", "16b", 0.0302, 0.1762, 0], ["Cu", "8a", 0, 0, 0.4637], ["Cu", "8a", 0, 0, 0.9767], ["Cu", "16b", 0.002, 0.3411, 0.9723], ["S", "16b", 0.0064, 0.2707, 0.1041], ["S", "16b", 0.0015, 0.4278, 0.6017], ["S", "16b", 0.0269, 0.0796, 0.5689]], "relaxed_in": "r²SCAN", "starting_structure": "a calculated one from the Alexandria database"}, "values": {"mean_charges_e": {"Bi": 1.24, "Cu": 0.59, "S": -0.81}, "mean_basin_volumes_Å3": {"Bi": 25.0, "Cu": 13.5, "S": 24.4}}, "ground_state": {"method": "r²SCAN", "program": "our DFT code", "energy_above_hull_meV_per_atom": 62, "magnetic_order": "none"}, "run_times": {"this_property": ["Our DFT code, r²SCAN single point with Bader charges (24 atoms, 189 k-points): 54 s on 16 vCPUs (AMD EPYC)."]}}